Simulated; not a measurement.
{"material": "amorphous SiO₂/largely crystalline HfO₂ with an oxide layer of 75% Ho and 25% U", "family": "dipole layers between amorphous silica and largely crystalline hafnia", "design": {"dopant": "U", "codopant": "Ho", "share": 75}, "added_cations_1e14_per_cm2": {"Ho": 5.44, "U": 1.81}, "method": "Learned potentials made this structure. NEP89 quenched the two films, and PET-MAD relaxed them, and then, with every mass set to 25 u, melted the middle of the stack at 5000 K, held it at 3200 K for 4.5 ps, cooled it to 1400 K in 9 ps and then to 100 K, and relaxed it. r²SCAN in our DFT code at 500 eV (PAW, Γ point, dipole correction) then relaxed it for up to 12 steps, towards 0.12 eV/Å. Atoms tagged 0 stayed where the potentials put them, and those tagged 2 moved as one body. The undoped stacks' and crystalline oxides' values were calculated beforehand in our DFT code, with the same PAW files. A threshold shift is the vacuum step of a blank, which is the same stack with a layer of HfO₂, less this stack's. The learned potential is poor for open 4f shells, so it melted Y in place of Ho, and only the DFT relaxation tells the two apart. There Ho is trivalent, with its 4f electrons held in the core, so their levels are left out of the gap.", "check_against_measurements": "This method missed its check: for six elements, differences between mean shifts were 0.32 V off, where 0.25 was allowed and predicting no change gives 0.44. That supports a large change's direction, and not its size. The other quantities are unchecked. No measured shift was compared for Ho. No measured shift was compared for U.", "limits": "There is no silicon channel, gate metal or fixed charge, and the layer was put at the interface by hand. The potentials have no explicit long-range electrostatics. PET-MAD's energies favour large dipoles more than r²SCAN's do, so it probably exaggerates differences between layers. The slab's free faces can set its gap. The melt's height is fixed by an assumed volume for each oxide, which the added thickness mostly repeats.", "note": "This is one small glass. Its step scatters from glass to glass by 0.6 to 1.2 V, depending on the layer, so only the mean of many is a prediction. A state's shares are as our DFT code divides it among the atoms, and another division would give other shares.", "caution": "Some of these results are doubtful; see the notes after them.", "zero_of_the_shifts": "The blank only adds HfO₂ to HfO₂, which should shift nothing, yet its vacuum step lies 0.26 ± 0.05 V from that of the stack with no layer, for an unknown cause. So the zero of these shifts is unsure by about that much, and those from the blank were mostly more negative than the measured ones. This layer's mean shift is negative from the blank and positive from the stack with no layer, so the calculation doesn't show which way it moves a threshold.", "threshold_shift_of_all_cells_V": {"mean": -0.225, "standard_error": 0.073, "cells": 126, "mean_from_the_stack_with_no_layer": 0.042}, "r2SCAN": {"vacuum_step_hafnia_less_silica_eV": -1.707, "slab_gap_eV": 1.339, "highest_filled_state_shares": {"O": 0.95, "Si": 0.02, "Hf": 0.0, "Ho": 0.03, "U": 0.0}, "lowest_empty_state_shares": {"O": 0.12, "Si": 0.0, "Hf": 0.0, "Ho": 0.01, "U": 0.87}, "threshold_shift_V": 1.253, "largest_force_left_eV_per_angstrom": 0.118, "dopants": {"Ho": {"effective_coordination_number": 5.69, "oxygen_bond_angstrom": 2.279, "share_of_its_oxygens_on_Si": 0.43, "share_of_its_oxygens_on_Hf": 0.57}, "U": {"effective_coordination_number": 4.13, "oxygen_bond_angstrom": 2.019, "share_of_its_oxygens_on_Si": 0.2, "share_of_its_oxygens_on_Hf": 0.6}}, "Si_O_Si_bridges": 41, "oxygens_on_one_Si": 14, "O_O_bonds": 0}, "structure_from_the_learned_potentials": {"cell_angstrom": [10.5, 10.5, 30.0], "elements": "O O Si Si Si O O O Si O O Si O O Si O Si O Si Si O O O O O Si O Si O O O O Si O Si Si O O Si O O O O Si O O O O O O Si O O Si O O O O O O Si O Si O Si Si O O O Si Si O O O O O O O Hf O O Hf O Hf O Hf Hf O Hf O Hf Hf O O Hf O O O Hf O O O O O O Hf O O Hf O O Hf O O Hf O Hf O Hf O Hf Hf Hf O Hf O Hf O O O Hf O O O O O O O O O Hf O O Hf O Ho O O Ho O O O O Ho Ho O O O U Ho O O O U O Ho O", "tags": "11100011100110011011101000011110000000100010011110101111001111101011100022111121112122111221121122212221122111211111211112212211121212112211111211111111111111111111111", "positions_angstrom": [[4.049, 7.764, 12.226], [10.234, 1.388, 9.334], [6.26, 7.499, 14.192], [5.177, 0.056, 7.032], [10.236, 8.836, 7.418], [8.065, 0.122, 8.731], [6.393, 2.719, 12.747], [5.571, 0.846, 11.065], [10.259, 9.028, 10.628], [1.141, 4.42, 7.811], [4.697, 5.555, 5.851], [6.636, 2.187, 14.275], [6.543, 7.258, 12.626], [2.021, 5.082, 5.446], [1.091, 3.98, 6.245], [9.925, 7.577, 11.246], [2.512, 10.181, 11.35], [6.965, 6.523, 6.994], [8.839, 0.852, 9.973], [4.909, 4.787, 9.707], [0.962, 6.329, 9.458], [5.476, 10.496, 8.595], [8.676, 6.47, 9.487], [4.266, 1.364, 6.633], [8.49, 2.088, 7.002], [3.159, 6.142, 5.977], [2.283, 10.496, 5.661], [5.198, 10.062, 10.114], [1.605, 2.401, 15.26], [1.265, 3.251, 10.019], [5.393, 6.108, 10.504], [9.384, 10.019, 6.622], [2.674, 8.983, 6.175], [4.204, 9.258, 6.752], [2.622, 1.268, 6.645], [8.585, 3.684, 6.658], [8.774, 4.814, 7.839], [2.877, 6.382, 7.564], [1.317, 1.717, 9.494], [6.706, 0.15, 6.425], [2.934, 7.616, 5.293], [1.292, 8.655, 7.006], [6.795, 0.904, 17.15], [8.154, 0.487, 7.153], [1.854, 2.555, 6.066], [9.223, 10.216, 11.094], [3.29, 4.844, 9.534], [1.233, 9.227, 11.245], [5.489, 3.442, 10.445], [9.471, 7.399, 7.225], [6.355, 2.274, 11.173], [7.084, 4.106, 6.067], [4.927, 6.917, 14.874], [0.89, 3.6, 11.612], [3.643, 9.705, 10.313], [9.388, 9.705, 17.487], [10.009, 3.853, 5.812], [5.543, 4.683, 8.215], [2.056, 1.114, 10.789], [10.386, 4.939, 11.351], [10.085, 6.209, 10.369], [2.308, 4.934, 17.178], [0.391, 10.142, 16.899], [2.164, 1.002, 8.205], [5.405, 7.446, 11.444], [2.068, 5.464, 8.627], [6.833, 3.446, 15.402], [5.964, 8.698, 10.528], [7.86, 2.01, 10.588], [8.352, 6.4, 7.857], [6.032, 5.204, 6.741], [10.206, 9.215, 8.998], [9.397, 3.316, 23.062], [1.891, 10.177, 22.444], [9.572, 6.861, 19.27], [7.134, 8.595, 17.404], [0.582, 1.114, 17.615], [9.472, 2.797, 16.349], [3.334, 8.577, 22.892], [2.076, 1.741, 20.968], [7.526, 4.486, 21.086], [8.323, 8.55, 19.02], [9.975, 8.661, 24.707], [5.742, 3.574, 21.508], [1.922, 1.582, 24.368], [3.102, 1.541, 22.706], [1.116, 6.737, 16.639], [4.962, 5.658, 21.787], [6.003, 3.154, 17.294], [4.151, 3.359, 22.858], [8.708, 1.398, 22.858], [0.551, 0.008, 20.736], [2.148, 10.385, 19.419], [6.832, 4.733, 23.603], [5.927, 10.436, 21.815], [7.391, 3.175, 18.72], [9.788, 7.011, 22.821], [7.234, 7.724, 24.634], [5.959, 6.597, 23.682], [9.737, 7.212, 16.183], [9.902, 10.152, 22.567], [1.526, 3.533, 22.569], [2.002, 8.629, 24.522], [6.907, 1.884, 21.972], [7.492, 6.817, 15.02], [0.648, 6.903, 24.282], [1.745, 6.792, 22.584], [6.708, 9.156, 20.372], [5.63, 7.302, 20.646], [2.133, 3.061, 18.849], [1.914, 5.008, 24.592], [3.513, 1.482, 19.332], [9.971, 1.849, 21.066], [7.876, 1.183, 14.372], [1.006, 3.236, 16.965], [7.069, 6.672, 19.341], [8.741, 5.22, 22.823], [4.64, 1.322, 21.022], [0.833, 3.362, 20.54], [3.572, 10.32, 15.562], [0.768, 6.687, 20.514], [3.045, 5.153, 22.883], [0.534, 3.365, 24.263], [0.59, 8.56, 20.697], [8.404, 8.52, 23.228], [9.917, 1.4, 24.55], [3.09, 8.676, 18.754], [10.031, 5.032, 21.044], [5.181, 1.627, 14.778], [7.401, 10.314, 23.226], [3.378, 5.009, 18.836], [9.938, 5.191, 24.603], [9.149, 10.261, 19.843], [5.418, 8.368, 22.445], [7.428, 6.967, 22.16], [0.235, 4.928, 16.092], [3.963, 6.744, 23.944], [4.329, 0.001, 23.13], [3.586, 8.356, 20.832], [7.934, 5.272, 17.289], [8.471, 5.007, 19.408], [2.261, 5.057, 20.687], [4.448, 6.804, 19.046], [0.709, 10.25, 24.156], [4.632, 3.588, 19.825], [5.765, 6.848, 17.097], [2.272, 3.665, 12.481], [1.91, 7.205, 15.011], [3.338, 8.398, 14.141], [1.883, 6.858, 18.786], [0.048, 2.428, 12.362], [10.08, 3.643, 18.856], [2.924, 10.438, 12.897], [3.059, 2.055, 13.684], [8.924, 1.577, 18.337], [4.383, 1.993, 17.489], [1.452, 8.954, 17.276], [5.009, 4.807, 17.452], [8.712, 4.934, 15.557], [8.51, 8.887, 15.602], [4.255, 8.433, 17.059], [9.144, 4.227, 13.945], [4.5, 10.278, 18.658], [5.168, 10.471, 16.516], [6.325, 9.076, 14.729], [9.974, 1.813, 14.306], [10.469, 10.265, 15.32]]}, "structure_after_r2SCAN": {"cell_angstrom": [10.5, 10.5, 30.0], "elements": "O O Si Si Si O O O Si O O Si O O Si O Si O Si Si O O O O O Si O Si O O O O Si O Si Si O O Si O O O O Si O O O O O O Si O O Si O O O O O O Si O Si O Si Si O O O Si Si O O O O O O O Hf O O Hf O Hf O Hf Hf O Hf O Hf Hf O O Hf O O O Hf O O O O O O Hf O O Hf O O Hf O O Hf O Hf O Hf O Hf Hf Hf O Hf O Hf O O O Hf O O O O O O O O O Hf O O Hf O Ho O O Ho O O O O Ho Ho O O O U Ho O O O U O Ho O", "tags": "11100011100110011011101000011110000000100010011110101111001111101011100022111121112122111221121122212221122111211111211112212211121212112211111211111111111111111111111", "positions_angstrom": [[4.081, 7.821, 12.214], [10.248, 1.355, 9.332], [5.882, 7.466, 13.965], [5.177, 0.056, 7.032], [10.236, 8.836, 7.418], [8.065, 0.122, 8.731], [6.394, 2.74, 12.621], [5.612, 0.762, 11.062], [10.234, 9.028, 10.614], [1.141, 4.42, 7.811], [4.697, 5.555, 5.851], [6.393, 2.133, 14.119], [6.502, 7.157, 12.508], [2.021, 5.082, 5.446], [1.091, 3.98, 6.245], [9.904, 7.581, 11.242], [2.497, 10.169, 11.301], [6.965, 6.523, 6.994], [8.843, 0.849, 9.958], [4.862, 4.717, 9.67], [0.962, 6.337, 9.46], [5.476, 10.496, 8.595], [8.651, 6.489, 9.479], [4.266, 1.364, 6.633], [8.49, 2.088, 7.002], [3.159, 6.142, 5.977], [2.283, 10.496, 5.661], [5.191, 10.019, 10.087], [1.206, 2.472, 15.024], [1.225, 3.251, 9.973], [5.296, 6.035, 10.484], [9.384, 10.019, 6.622], [2.674, 8.983, 6.175], [4.204, 9.258, 6.752], [2.622, 1.268, 6.645], [8.585, 3.684, 6.658], [8.774, 4.814, 7.839], [2.877, 6.382, 7.564], [1.322, 1.715, 9.483], [6.706, 0.15, 6.425], [2.934, 7.616, 5.293], [1.292, 8.655, 7.006], [6.462, 1.106, 16.927], [8.154, 0.487, 7.153], [1.854, 2.555, 6.066], [9.198, 10.215, 11.1], [3.253, 4.774, 9.505], [1.218, 9.228, 11.188], [5.413, 3.335, 10.343], [9.471, 7.399, 7.225], [6.329, 2.224, 11.081], [7.084, 4.106, 6.067], [4.605, 6.786, 14.66], [0.818, 3.631, 11.536], [3.628, 9.697, 10.272], [8.991, 9.824, 17.111], [10.009, 3.853, 5.812], [5.543, 4.683, 8.215], [2.085, 1.142, 10.795], [10.303, 4.936, 11.292], [10.062, 6.229, 10.339], [1.94, 5.046, 16.795], [0.013, 10.252, 16.573], [2.164, 1.002, 8.205], [5.36, 7.4, 11.343], [2.068, 5.464, 8.627], [6.533, 3.426, 15.201], [5.934, 8.622, 10.412], [7.852, 2.016, 10.528], [8.352, 6.4, 7.857], [6.032, 5.204, 6.741], [10.206, 9.215, 8.998], [9.052, 3.449, 22.679], [1.547, 10.31, 22.06], [9.245, 6.997, 18.883], [6.714, 8.819, 17.074], [0.192, 1.202, 17.339], [9.106, 2.884, 16.047], [2.989, 8.71, 22.508], [1.73, 1.869, 20.587], [7.187, 4.646, 20.728], [7.966, 8.692, 18.647], [9.631, 8.794, 24.323], [5.419, 3.712, 21.136], [1.577, 1.715, 23.985], [2.758, 1.673, 22.322], [0.71, 6.894, 16.294], [4.632, 5.799, 21.408], [5.671, 3.273, 17.105], [3.806, 3.492, 22.475], [8.364, 1.531, 22.474], [0.206, 0.132, 20.349], [1.832, 10.486, 19.056], [6.488, 4.866, 23.219], [5.582, 10.569, 21.447], [7.079, 3.276, 18.5], [9.443, 7.144, 22.438], [6.89, 7.856, 24.25], [5.614, 6.73, 23.298], [9.372, 7.414, 15.767], [9.558, 10.285, 22.184], [1.182, 3.666, 22.185], [1.658, 8.761, 24.139], [6.549, 2.02, 21.607], [7.078, 6.934, 14.958], [0.304, 7.036, 23.898], [1.401, 6.925, 22.2], [6.374, 9.288, 20.012], [5.289, 7.435, 20.27], [1.811, 3.181, 18.485], [1.57, 5.141, 24.208], [3.153, 1.579, 18.97], [9.632, 1.974, 20.7], [7.575, 1.048, 14.292], [0.627, 3.37, 16.684], [6.731, 6.816, 18.96], [8.397, 5.353, 22.44], [4.289, 1.438, 20.635], [0.496, 3.491, 20.17], [3.161, 10.578, 15.477], [0.431, 6.814, 20.145], [2.701, 5.286, 22.499], [0.189, 3.498, 23.879], [0.251, 8.688, 20.326], [8.06, 8.653, 22.845], [9.573, 1.533, 24.167], [2.726, 8.762, 18.376], [9.699, 5.166, 20.676], [4.892, 1.606, 14.47], [7.057, 10.446, 22.843], [3.031, 5.142, 18.427], [9.594, 5.324, 24.22], [8.804, 10.38, 19.476], [5.074, 8.501, 22.061], [7.085, 7.112, 21.775], [-0.232, 5.079, 15.902], [3.619, 6.877, 23.56], [3.985, 0.134, 22.746], [3.215, 8.457, 20.465], [7.534, 5.308, 16.994], [8.149, 5.129, 19.055], [1.931, 5.183, 20.308], [4.104, 6.962, 18.659], [0.365, 10.383, 23.773], [4.334, 3.716, 19.425], [5.471, 6.945, 16.783], [2.178, 3.742, 12.409], [1.579, 7.31, 14.705], [3.174, 8.457, 14.091], [1.546, 6.964, 18.415], [0.004, 2.413, 12.249], [9.747, 3.758, 18.506], [2.851, 10.403, 12.857], [2.725, 2.043, 13.546], [8.543, 1.677, 17.994], [4.048, 2.092, 17.167], [1.064, 9.062, 16.964], [4.658, 4.931, 17.106], [8.315, 5.008, 15.242], [8.095, 9.076, 15.224], [3.866, 8.508, 16.61], [8.788, 4.265, 13.655], [4.184, 10.332, 18.323], [4.848, 10.564, 16.275], [5.785, 9.068, 14.443], [9.663, 1.871, 14.094], [10.148, 10.366, 14.99]]}, "notes_on_the_results": {"known_limit": "Where our DFT code holds a lanthanide's 4f shell in the core, it uses pslibrary's PAW files with an added f projector. That projector was set by agreement with VASP, so a repeat in VASP isn't wholly independent. "}, "run_times": ["melt and quench of 2 cells with the learned potential PET-MAD, 64 runs (167 atoms): 2,405 to 5,706 s each on 4 vCPUs (AMD EPYC, Intel Xeon).", "r²SCAN relaxation in our DFT code, 128 runs (167 atoms): 357 to 2,439 s each on 16 vCPUs (AMD EPYC, Intel Xeon).", "HSE06 single point in our DFT code, 4 runs (167 atoms): 671 to 1,507 s each on 16 vCPUs (AMD EPYC, Intel Xeon)."]}